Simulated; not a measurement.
{"formula": "TiCl2", "space_group": "P-3m1", "property": "relaxed structure and ground state", "method": {"name": "r²SCANh", "program": "dft", "in_general": "The crystal is relaxed with density functional theory in a plane-wave PAW code, using r²SCANh, a hybrid of r²SCAN with a tenth of exact exchange, with spin. DFT starts from a learned potential's guess (PET-MAD or PET-OMat) where that lies near the starting structure, and from the starting structure too where the guess goes far. A few collinear magnetic orders are tried wherever a moment survives, and the relaxation keeps the starting symmetry unless such an order lowers it. All this is at 0 K, for perfectly ordered crystals, without zero-point energy, spin–orbit coupling, a Hubbard U or long-range dispersion forces. Here r²SCAN relaxes each crystal first and searches its magnetic orders. r²SCANh then relaxes it again on a coarser k-mesh, and its energy is corrected to the usual mesh by the change that r²SCAN shows between the two. That leaves an error of about 2 meV per atom in an insulator, and up to 20 in a metal. Where both functionals give a crystal no moments and a gap of over 0.15 eV, and r²SCAN shows that the coarser mesh displaces its structure, that is corrected in the same way."}, "values": {"volume_Å3_per_atom": 23.77, "density_g_per_cm3": 2.77, "band_gap_eV": 2.1, "least_direct_gap_eV": 2.32, "magnetic_order": "antiferromagnetic", "net_spin_moment_μB_per_formula_unit": 0.0, "largest_atomic_spin_moment_μB": 1.52}, "structure": {"cell": {"a": 3.675, "c": 6.097}, "sites": [["Ti", "1a", 0, 0, 0], ["Cl", "2d", "1/3", "2/3", 0.2298]], "relaxed_in": "r²SCANh", "starting_structure": "a calculated one from the Materials Project", "before_relaxation": {"space_group": "P-3m1", "cell": {"a": 3.527, "c": 6.824}, "sites": [["Ti", "1a", 0, 0, 0], ["Cl", "2d", "1/3", "2/3", 0.2195]]}}, "measured": ["Measured at an unlisted temperature: a = 3.561 Å and c = 5.875 Å (Wyckoff, Crystal Structures, volume 1, 1963; COD 9009121). The relaxed volume is 10.5% larger. Only the cell is compared, since that entry's coordinates are uncertain."], "notes_on_the_results": {"notes": ["Relaxed TiCl₂: space group P-3m1, 3 atoms in the primitive cell, 23.77 Å³ per atom, 2.77 g/cm³", "Neighbours: Ti has 6 Cl at 2.54 Å [TiCl₆ octahedron]. Cl has 3 Ti at 2.54 Å. The shortest Ti–Ti distance is 3.68 Å.", "The strongest bonds, judged by their lengths, form layers, and the shortest contact between those is Cl–Cl at 3.92 Å.", "DFT ends in this structure both from the starting structure and from a learned potential's guess.", "Formation energy: −1.938 eV per atom, from hcp Ti (space group P6_3/mmc) and Cl₂ molecules.", "Magnetism: undecided, since the states that were compared may fill their orbitals differently. The results here are for the one that ends lowest, which is antiferromagnetic, with no net moment. That doubt is from r²SCAN's search. Spins are opposed in 2/3 of the Ti–Ti pairs at 3.68 Å. The spins form alternating (011) layers, 2.8 Å apart. The moments within atomic spheres, whose radii are about 0.4 of each atom's shortest bond and so grow with it, are Ti ±1.52 μB. r²SCAN searched the magnetic orders from 13 collinear starts, and its best with opposed spins was then relaxed in r²SCANh, as were parallel spins. In r²SCANh it lies 41 meV per Ti below them.", "This order strains the crystal by up to 0.7%, which is averaged out in the structure above.", "r²SCAN had relaxed the crystal to 23.13 Å³ per atom.", "Band gap (r²SCANh): 2.10 eV, indirect. The least direct gap is 2.32 eV. That is in the zone of the magnetic cell, which is twice as large as the crystal's primitive cell and folds its bands. On this structure r²SCAN's gap is 0.90 eV, and its least direct gap is 1.03 eV."]}, "run_times": {"this_calculation": ["r²SCAN single point, 24 runs: from 4 s (3 atoms, 196 k-points, spin-polarised, light settings) to 15 s (6 atoms, 96 k-points, spin-polarised, light settings) on 4 vCPUs, summing to 2.7 min.", "r²SCAN single point (12 atoms, 48 k-points, spin-polarised, light settings): 5 s on 16 vCPUs (AMD EPYC).", "r²SCAN relaxation, 5 runs (3 atoms, spin-polarised): from 6 s (144 k-points, 2 steps) to 24 s (726 k-points, 12 steps) on 4 vCPUs, summing to 64 s.", "r²SCAN relaxation, 4 runs (6 atoms, spin-polarised): from 4 s (135 k-points, 2 steps) to 11 s (135 k-points, 8 steps) on 16 vCPUs (AMD EPYC), summing to 29 s.", "r²SCANh single point, 3 runs (spin-polarised): from 8 s (3 atoms, 144 k-points) to 13 s (6 atoms, 72 k-points) on 16 vCPUs, summing to 29 s.", "PBEsol+U single point, 4 runs (spin-polarised): from 3 s (6 atoms, 16 k-points) to 3 s (3 atoms, 36 k-points) on 4 vCPUs (AMD EPYC), summing to 12 s.", "PBEsol+U search for the lowest filling of the orbitals, 2 runs (spin-polarised, light settings): 3 s (3 atoms, 36 k-points) and 4 s (6 atoms, 16 k-points) on 4 vCPUs (AMD EPYC).", "r²SCANh single point, 2 runs (spin-polarised): 10 s (3 atoms, 144 k-points) and 51 s (6 atoms, 72 k-points) on 16 vCPUs (AMD EPYC).", "r²SCANh relaxation, 2 runs (spin-polarised): 23 s (3 atoms, 144 k-points, 7 steps) and 47 s (6 atoms, 72 k-points, 8 steps) on 16 vCPUs (AMD EPYC).", "r²SCAN single point with band energies, 2 runs (6 atoms, 288 k-points, spin-polarised): 10 s (bands at 33 k-points) and 12 s (bands at 283 k-points) on 16 vCPUs (AMD EPYC).", "r²SCANh single point with band energies (6 atoms, 48 k-points, bands at 4 k-points, spin-polarised): 10 s on 16 vCPUs (AMD EPYC).", "Together these used 77 vCPU-minutes."]}}